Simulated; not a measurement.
{"formula": "La3Co", "space_group": "Cmcm", "property": "electric field gradients and quadrupole couplings", "method": {"name": "r²SCAN", "program": "dft", "known_error": "These runs use the DFT code's usual PAW data, as the ground state did."}, "notes": ["The gradients are for atoms at rest. Vzz is the tensor's principal value of largest size. A coupling is the size of eQVzz/h, for the isotope's tabulated quadrupole moment Q (Stone, IAEA, INDC(NDS)-0833, 2021). A site's number counts its element's sites in the structure's order.", "The gradients are those of the magnetic state, whose order, uneven filling of the orbitals or slight distortion can give a site a gradient or an asymmetry that the structure's symmetry forbids. Where it makes a site's atoms differ, the largest is given. An NQR line leaves out the hyperfine field of that order, which would split it.", "The remaining notes are on the crystal's structure and ground state.", "r²SCAN puts the magnetic metals Cr, Fe and Co too low in energy beside many of their compounds, so one that has been made can seem unstable, most of all where that element is among its competing phases."], "caution": "Some of these results are doubtful; see the notes after them.", "values": {"sites": {"La1": {"Vzz_1e21_V_per_m2": -1.31, "asymmetry": 0.88, "isotope": "139La", "quadrupole_coupling_size_MHz": 6.51, "highest_NQR_line_MHz": 1.28}, "La2": {"Vzz_1e21_V_per_m2": 2.94, "asymmetry": 0.2, "isotope": "139La", "quadrupole_coupling_size_MHz": 14.7, "highest_NQR_line_MHz": 3.13}, "Co": {"Vzz_1e21_V_per_m2": -4.95, "asymmetry": 0.62, "Vzz_axis": "along c", "isotope": "59Co", "quadrupole_coupling_size_MHz": 50.3, "highest_NQR_line_MHz": 10.3}}}, "structure": {"cell": {"a": 3.777, "b": 12.679, "c": 10.232}, "sites": [["La", "4c", 0, 0.1024, 0.25], ["La", "8f", 0, 0.3538, 0.0765], ["Co", "4c", 0, 0.7522, 0.25]], "relaxed_in": "r²SCAN", "starting_structure": "a calculated one from the Alexandria database"}, "ground_state": {"method": "r²SCAN", "program": "dft", "energy_above_hull_meV_per_atom": 78, "magnetic_order": "ferromagnetic", "kind_of_order_is_decided_in_this_method": false}, "notes_on_the_results": {"notes": ["By Löwdin's projections in the DFT code, Co's d orbitals hold 7.96 electrons, and dxy + dx²−y² − (dxz + dyz)/2 − dz² is +0.04, with z along the axis of Vzz. These counts move charge from anions to cations, so they compare only between sites with like neighbours, and to about 0.03 electron. A positive imbalance makes Vzz more positive, but uneven p orbitals, which aren't counted, often outweigh it.", "At La1 and La2, a coarser mesh of k-points may change the gradient by up to a quarter, or by 0.04 × 10²¹ V/m² where it is small.", "Where the asymmetry is near 1, Vzz's sign and axis say little.", "The remaining notes are on the crystal's structure and ground state.", "Another structure of this formula, one from the Materials Project in space group Pnma, lies 49 meV per atom below the crystal.", "The magnetic order is undecided, since the lowest states are too close to rank with confidence. DFT often gives a metal weak moments that the real one lacks, so this one's may not be real."]}, "run_times": {"this_property": ["r²SCAN single point with electric field gradients (8 atoms, 1,800 k-points, spin-polarised): 6.4 min on 16 vCPUs (Intel Xeon).", "r²SCAN single point with electric field gradients on a coarser k-mesh as a check (8 atoms, 800 k-points, spin-polarised): 93 s on 16 vCPUs (Intel Xeon).", "r²SCAN single point, 2 runs (8 atoms, 432 k-points, spin-polarised): 76 to 87 s each on 16 vCPUs (AMD EPYC).", "Together these used 2.8 vCPU-hours."]}}